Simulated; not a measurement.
{"material": "amorphous Sb₄₂Ge₁₈Se₄₀", "family": "selector and phase-change alloys", "design": {"base": "Sb", "second": "Ge", "second_percent": 18, "third": "Se", "third_percent": 40, "fourth": null, "fourth_percent": 0}, "nominal_atomic_percent": {"Ge": 18.0, "Sb": 42.0, "Se": 40.0}, "method": "One cell of this glass, which learned potentials quenched from the melt and DFT then relaxed. One cell's values scatter about the glass's. The melts were cooled under a load, which was chosen to bring six trial glasses near their measured densities. So fast a quench leaves more disorder than a real glass has, and the composition may really crystallise or unmix. VASP then calculated the cells in r²SCAN+rVV10 at one k-point, without spin. A cell counts as relaxed if no force is over 0.15 eV/Å. A learned potential proposes how the ions follow a strain or a field, and directions in which it slides are pinned. That can leave one cell's modulus a fifth too high. The moduli are Voigt's averages, an upper bound. Neighbours are counted within 0.4 Å of the sum of their covalent radii but not across four-membered rings, and their means are over the atoms. The mean bond length averages each kind of bond's median. The formation energy is from the elements' crystals and molecules, whose runs had their own cutoff and k-meshes, with no correction. The electrons' responses are plain r²SCAN's. The spectrum is of independent electrons on a finer mesh, with the empty bands raised by HSE06's shift. Tauc's line is fitted where α is 100,000 to 400,000 per cm. The index is at 1550 nm, from that spectrum alone. The index leaves out the defects' absorption, below the Tauc gap or under 0.25 eV in r²SCAN. A nearly gapless cell's index can be a fifth from the others'.", "check_against_measurements": {"summary": "Against measurements on chalcogenide films and glasses, this method's mean error, and its root-mean-square error in a change, were: density 3% low and 4% (32 cases, and 1 with no value); Young's modulus 14% low and 20% (32 cases); index 7% high and 11% (18 cases); dielectric constant κ 4% high and 24% (8 cases, and 2 with no value); Tauc gap 22% low and 29% (27 cases). Over amorphous materials of all sorts, they were 1% high and 2% for 50 bond lengths, and 1% high and 13% for 53 coordination numbers. Between like materials the Tauc gap did no better than predicting no change. There were too few cases to judge dielectric constant κ. No formation energy or thermal conductivity was compared.", "properties": {"density": {"bar": "met", "least_change_taken_as_resolved": "10%"}, "Young's modulus": {"bar": "missed, with an error in a change of 20%, against a bar of 13% and 44% for predicting no change", "least_change_taken_as_resolved": "22%"}, "refractive index": {"bar": "missed, with an error in a change of 11%, against a bar of 3.5% and 22% for predicting no change", "least_change_taken_as_resolved": "13%"}, "mean bond length": {"bar": "missed, with an error in a change of 2.7% among films, against a bar of 2% and 22% for predicting no change", "least_change_taken_as_resolved": "4%"}, "mean coordination number": {"bar": "missed, with an error in a change of 13% (15% among films), against a bar of 10% and 69% for predicting no change", "least_change_taken_as_resolved": "17%"}}, "failed": {"Tauc gap, between like materials": "an error in a change of 29%, against a bar of 9% and 24% for predicting no change"}}, "atoms_in_the_cell": {"Ge": 18, "Sb": 42, "Se": 40}, "density_g_per_cm3": 5.356, "youngs_modulus_gpa": 26.851, "mean_coordination": 2.92, "mean_bond_length_angstrom": 2.656, "formation_energy_ev_per_atom": -0.066, "bulk_modulus_gpa": 19.998, "shear_modulus_gpa": 10.52, "failures": [], "structure_from_the_learned_potential": {"cubic_cell_side_angstrom": 14.199, "positions_angstrom": {"Ge": [[4.301, 6.349, 2.338], [13.67, 9.971, 5.827], [1.289, 8.325, 5.731], [3.072, 2.672, 11.597], [10.626, 10.891, 4.591], [13.109, 13.208, 1.914], [2.696, 13.121, 2.015], [6.689, 14.047, 5.684], [3.633, 11.766, 8.076], [4.983, 12.189, 2.557], [0.007, 7.165, 12.598], [8.379, 2.296, 13.978], [10.08, 10.522, 6.963], [4.477, 1.432, 7.144], [3.47, 5.532, 12.821], [9.052, 8.287, 7.654], [10.791, 1.939, 11.532], [12.566, 9.924, 12.074]], "Sb": [[8.118, 5.55, 8.764], [7.45, 3.034, 10.176], [5.598, 5.484, 0.202], [2.887, 9.323, 3.871], [4.321, 2.995, 1.173], [10.424, 11.604, 10.621], [5.585, 13.467, 12.943], [9.477, 0.724, 3.292], [5.354, 7.651, 9.572], [4.336, 9.936, 11.037], [14.139, 1.478, 1.483], [6.302, 11.426, 4.821], [10.909, 4.755, 8.665], [7.51, 5.038, 5.515], [0.654, 5.338, 2.757], [0.787, 11.316, 2.186], [9.256, 12.781, 0.658], [10.506, 9.012, 0.005], [8.63, 10.917, 2.884], [1.406, 1.053, 10.234], [11.857, 13.251, 4.358], [6.449, 8.947, 13.915], [2.316, 4.61, 6.97], [1.854, 10.696, 13.672], [13.764, 2.803, 8.831], [12.441, 10.244, 8.179], [13.859, 14.042, 12.394], [9.272, 12.743, 8.141], [7.797, 7.291, 11.109], [2.405, 14.145, 7.77], [10.738, 3.281, 2.893], [0.38, 12.415, 5.31], [13.642, 12.893, 8.047], [8.302, 8.26, 1.83], [1.988, 10.004, 9.211], [11.311, 6.368, 5.132], [11.416, 0.226, 7.113], [5.507, 8.07, 3.999], [6.086, 11.363, 9.123], [7.02, 2.395, 2.189], [8.527, 10.784, 12.868], [12.6, 5.248, 13.726]], "Se": [[0.868, 4.992, 9.121], [10.835, 3.956, 6.158], [2.528, 7.896, 7.716], [5.307, 6.348, 5.918], [13.872, 9.015, 14.103], [11.891, 12.422, 0.018], [13.314, 8.096, 10.609], [12.261, 9.239, 4.009], [1.145, 2.428, 6.384], [4.646, 10.178, 1.217], [2.355, 7.484, 12.113], [0.379, 11.629, 11.599], [10.476, 6.624, 13.072], [8.364, 4.102, 12.382], [5.176, 1.782, 12.429], [6.375, 9.192, 7.682], [8.614, 1.265, 5.642], [4.709, 3.638, 7.823], [11.638, 7.255, 7.538], [8.769, 7.276, 5.03], [9.477, 8.992, 10.076], [2.869, 13.401, 13.814], [2.067, 1.003, 2.954], [12.597, 6.351, 1.931], [1.831, 3.812, 13.354], [3.766, 4.293, 3.427], [3.478, 11.561, 5.653], [0.241, 6.178, 5.237], [11.934, 13.999, 10.666], [4.255, 4.592, 10.761], [12.918, 3.172, 11.424], [2.127, 7.397, 1.86], [6.394, 0.326, 8.036], [8.214, 0.342, 12.535], [10.757, 2.35, 0.392], [9.796, 2.187, 9.207], [13.141, 2.513, 3.643], [4.901, 1.161, 4.776], [6.409, 13.6, 1.249], [7.681, 4.86, 2.755]]}}, "structure_relaxed_by_dft": {"cubic_cell_side_angstrom": 14.374, "positions_angstrom": {"Ge": [[4.32, 6.278, 2.432], [13.614, 9.646, 5.822], [1.123, 8.094, 5.568], [3.067, 3.493, 11.13], [10.643, 10.982, 4.674], [13.265, 13.479, 1.948], [2.725, 13.374, 2.137], [6.873, 14.321, 5.822], [3.492, 11.84, 7.882], [5.046, 12.505, 2.531], [0.032, 7.292, 12.797], [8.636, 2.488, 14.236], [10.14, 10.655, 7.05], [4.462, 1.314, 7.305], [3.605, 5.992, 13.138], [8.86, 8.555, 7.839], [11.048, 1.869, 11.832], [12.694, 10.081, 12.236]], "Sb": [[8.411, 5.624, 8.905], [7.73, 3.175, 10.422], [5.736, 5.649, 0.306], [2.741, 9.205, 3.789], [4.423, 3.049, 0.847], [10.812, 11.788, 10.684], [5.194, 13.953, 13.086], [9.505, 0.595, 3.423], [5.291, 7.499, 9.3], [4.384, 9.855, 10.756], [0.019, 1.57, 1.664], [6.455, 11.816, 4.771], [11.249, 4.936, 8.974], [7.61, 4.945, 5.54], [0.787, 5.141, 2.575], [0.743, 11.57, 2.175], [9.493, 13.239, 0.437], [10.48, 9.438, 0.163], [8.661, 11.273, 2.93], [2.037, 0.798, 10.395], [11.853, 13.403, 4.355], [6.487, 9.396, 14.3], [2.49, 4.609, 7.311], [1.655, 10.732, 13.861], [14.337, 2.572, 9.29], [12.456, 10.045, 8.232], [14.239, 0.117, 12.295], [9.705, 13.019, 8.223], [7.597, 7.367, 11.096], [2.235, 14.26, 7.641], [10.836, 3.207, 3.112], [0.332, 12.054, 5.359], [13.946, 12.525, 8.11], [8.279, 8.572, 1.996], [1.928, 10.003, 9.125], [11.442, 6.083, 5.287], [12.034, 0.051, 7.152], [5.433, 8.054, 4.095], [6.024, 11.307, 8.741], [7.052, 2.432, 2.105], [8.633, 11.164, 12.953], [12.446, 5.57, 13.776]], "Se": [[1.231, 4.859, 9.698], [10.923, 3.863, 6.601], [2.515, 7.977, 7.539], [5.344, 6.164, 5.901], [13.997, 9.101, 0.039], [12.044, 12.8, 14.351], [13.411, 8.2, 10.813], [12.099, 9.203, 3.963], [1.073, 2.603, 6.652], [4.598, 10.373, 1.423], [2.349, 7.771, 12.166], [0.335, 11.671, 11.793], [10.4, 7.133, 13.288], [8.656, 4.264, 12.598], [5.297, 2.092, 12.719], [6.409, 9.125, 7.301], [8.888, 1.223, 5.848], [4.654, 3.427, 8.35], [12.197, 7.052, 7.561], [8.966, 7.14, 5.261], [8.72, 9.546, 10.217], [2.759, 13.782, 14.108], [2.075, 1.016, 3.205], [12.743, 6.226, 1.862], [1.984, 4.256, 13.392], [3.615, 4.25, 3.395], [3.016, 11.519, 5.46], [0.353, 5.858, 5.066], [12.163, 14.18, 10.734], [4.912, 5.322, 11.184], [13.509, 2.789, 11.943], [2.162, 7.277, 1.737], [6.4, 0.202, 8.179], [8.625, 0.487, 12.859], [11.009, 2.689, 0.558], [10.047, 2.215, 9.543], [13.265, 2.487, 3.82], [5.113, 1.338, 4.965], [6.402, 13.832, 1.059], [7.754, 4.894, 2.805]]}}, "run_times": ["melt and quench on a learned NEP in LAMMPS, and an anneal on PET-MAD-S 1.6, 6 runs (100 atoms): 1,031 to 1,185 s each on 4 vCPUs (AMD EPYC).", "r²SCAN+rVV10 relaxation in VASP, 6 runs (100 atoms): 372 to 1,629 s each on 16 vCPUs (AMD EPYC, Intel Xeon).", "r²SCAN response to a field in VASP, 2 runs (100 atoms): 4,561 to 6,266 s each on 16 vCPUs (AMD EPYC).", "r²SCAN+rVV10 force constants in VASP, 2 runs (100 atoms): 335 to 1,402 s each on 16 vCPUs (AMD EPYC, Intel Xeon).", "r²SCAN+rVV10 elastic constants in VASP, 5 runs (100 atoms): 670 to 1,409 s each on 16 vCPUs (AMD EPYC).", "HSE06 levels in VASP, 4 runs (100 atoms): 219 to 283 s each on 16 vCPUs (AMD EPYC).", "r²SCAN optical spectrum in VASP, 4 runs (100 atoms): 564 to 717 s each on 16 vCPUs (AMD EPYC).", "r²SCAN response to a field in VASP, with no result, 2 runs: 157 to 13,797 s each on 16 vCPUs (AMD EPYC).", "r²SCAN+rVV10 elastic constants in VASP, with no result: 305 s on 16 vCPUs (AMD EPYC)."]}